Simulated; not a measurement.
{"formula": "La2Si2O7", "space_group": "P-1", "property": "point defect", "of": {"defect": "La vacancy", "site": ["La", "2i", 0.2377, 0.7152, 0.3517]}, "method": {"name": "HSE06 supercell at one k-point, with the atoms relaxed from where r²SCAN left them after a search in PBEsol, and corrected for its size, with r²SCAN's changes of energy in a larger supercell of 176 atoms", "program": "VASP 6.6.1, with our DFT code for the band gap and the permittivities, and pydefect 0.10.1 for the correction", "known_error": "This sort of defect wasn't checked systematically, but donors' levels deeper than 0.1 eV were 0.3 eV from measured ones on average, and anion vacancies' 0.5 eV; it binds localised holes less deeply than our study in r²SCAN, by up to 2 eV in the widest gaps; those tests had no larger supercell and no relaxation in the hybrid."}, "notes": ["Only the nearest neighbours are listed, so longer bonds may be left out. An element's sites are numbered in the order in which the structure lists them.", "The remaining notes are on the crystal's structure and ground state.", "The gap in r²SCAN is typically 20 to 30% too narrow, by our tests."], "caution": "Some of these results are doubtful; see the notes after them.", "values": {"host_band_gap_eV": 6.88, "stable_charges": [2, 1, 0, -3], "further_charges_may_be_stable": true, "transition_levels": [{"charges": "+2/+1", "above_valence_band_eV": 0.84, "below_conduction_band_eV": 6.04}, {"charges": "+1/0", "above_valence_band_eV": 1.56, "below_conduction_band_eV": 5.32}, {"charges": "0/-3", "above_valence_band_eV": 1.69, "below_conduction_band_eV": 5.19}]}, "structure": {"cell": {"a": 6.82, "b": 6.875, "c": 12.517, "alpha": 82.84, "beta": 88.3, "gamma": 88.88}, "sites": [["La", "2i", 0.0809, 0.3337, 0.1558], ["La", "2i", 0.2377, 0.7152, 0.3517], ["La", "2i", 0.3226, 0.2631, 0.8615], ["La", "2i", 0.3692, 0.8671, 0.6394], ["Si", "2i", 0.1625, 0.8141, 0.0885], ["Si", "2i", 0.1634, 0.1942, 0.4118], ["Si", "2i", 0.2268, 0.3956, 0.6068], ["Si", "2i", 0.4302, 0.7844, 0.8962], ["O", "2i", 0.0037, 0.3266, 0.9517], ["O", "2i", 0.0182, 0.8663, 0.6546], ["O", "2i", 0.0608, 0.9817, 0.1499], ["O", "2i", 0.0766, 0.4155, 0.7086], ["O", "2i", 0.0926, 0.2832, 0.5242], ["O", "2i", 0.2937, 0.6384, 0.8385], ["O", "2i", 0.2974, 0.3521, 0.3363], ["O", "2i", 0.2995, 0.9035, 0.9827], ["O", "2i", 0.3035, 0.5971, 0.5423], ["O", "2i", 0.3085, 0.67, 0.1655], ["O", "2i", 0.3072, 0.0053, 0.447], ["O", "2i", 0.3804, 0.3151, 0.045], ["O", "2i", 0.4026, 0.2505, 0.6531], ["O", "2i", 0.4886, 0.9621, 0.8039]], "relaxed_in": "r²SCAN", "starting_structure": "a measured one from the Crystallography Open Database"}, "ground_state": {"method": "r²SCAN", "program": "our DFT code", "energy_above_hull_meV_per_atom": 0, "magnetic_order": "none"}, "notes_on_the_results": {"notes": ["Charges from +3 to −3 were calculated, in a supercell of 88 atoms whose images lie 9.6 Å apart. There, at one mean-value k-point, away from Γ, VASP relaxed 199 defect structures with PBEsol, and then, with r²SCAN, the best at each charge that the defect held. A relaxation stops, often at its first step in the second functional, once it is predicted to gain under 4 meV more in the first or 8 meV in the second, and that gain is counted. One that runs out of steps may have up to 50 meV left. The size correction (after Kumagai and Oba) uses a static permittivity of 12.8 to 15.3 by axis. Each of three sites of La had its own search through the charges. The numbers here are for the site La2, on which the defect costs least in r²SCAN, to within 0.1 eV, in mid-gap. Of the four sites that La has, only three were calculated.", "VASP then relaxed the perfect cell and eight of the defect's structures in HSE06, on the same lattice. The perfect cell's atoms moved by up to 0.05 Å, which gained 0.05 eV, and the defect's structures were given the same moves beforehand. The valence-band top is the perfect cell's highest level, moved by r²SCAN's step from its k-point to the true top. The gap of 6.88 eV is HSE06's by our DFT code on r²SCAN's structure, plus the 0.04 eV by which relaxing widened it at the cell's k-point.", "With r²SCAN, VASP also relaxed the states that are stable or nearly so in a larger supercell, of 176 atoms whose images lie 13.8 Å apart, and corrected them likewise. That changed their energies by +0.20 eV at +1, +0.05 eV at 0, +0.07 eV at −1, −0.02 eV at −2 and −0.01 eV at −3. HSE06 wasn't run in that cell, and its energies at those charges are given the same changes.", "As the Fermi level rises through the gap, the defect's charge goes from +2 to +1, then 0, then −3. (+2/+1) lies 0.84 eV above the valence-band top and 6.04 eV below the conduction-band bottom. (+1/0) lies 1.56 eV above the valence-band top and 5.32 eV below the conduction-band bottom. (0/−3) lies 1.69 eV above the valence-band top and 5.19 eV below the conduction-band bottom. It takes more than one electron at once (negative U), and there the charge −1 lies 0.44 eV higher and −2 lies 0.28 eV higher.", "Counting from the valence-band top, the study from r²SCAN's energies, in HSE06's gap of 6.84 eV on r²SCAN's structure, has (+1/−2) unsettled at 1.35 eV; (−2/−3) at 2.10 eV. That study's energy at a charge of −2 isn't plain r²SCAN's, whose self-interaction tends to spread a carrier. The trapped hole's energy is taken from its orbital, as calculated in the same structure without that carrier.", "At a charge of −3, its 7 nearest O (at first 2.41 to 2.71 Å away) move by up to 0.3 Å outwards. At a charge of 0, with one unpaired electron and 74% of the atoms' spin on one O, one O atom nearby moves 2.0 Å towards the site, and then has 1 O at 1.34 Å. At a charge of +1, one O atom nearby moves 2.3 Å, into the empty site, and then has 2 O at 1.43 Å. At a charge of +2, with one unpaired electron and 76% of the atoms' spin on one O, one O atom nearby moves 2.3 Å, into the empty site, and then has 2 O at 1.43 Å.", "At a charge of −1 it can rearrange, but the best such structure that was found misses being stable by 0.44 eV where it comes nearest: one O atom nearby moves 1.4 Å, and then has 1 O at 1.46 Å and 1 Si at 1.75 Å, while one other O atom moves 1.0 Å towards the site.", "At a charge of +3 the run of a structure that isn't among the stable ones in r²SCAN didn't finish soundly, and is left out.", "The defect's own relaxation in HSE06 gained 0.13 eV at +2, 0.12 eV at +1, 0.10 eV at 0, 0.04 eV at −1, 0.18 eV at −2 and 0.02 eV at −3. With self-interaction taken out, the study in r²SCAN traps a hole 2.10 eV from the valence-band top, at a charge of −2. Methods can differ by half an eV or more on such a carrier, even on one structure.", "The following capture's numbers are only for information, and aren't settled, since one of its two states isn't counted as stable. At a charge of 0 the defect can capture an electron from the conduction-band bottom, which frees 4.74 eV. The atoms then move, by 9.3 amu^½ Å in mass-weighted distance, and give 2.63 eV to phonons, so the emission peaks at 2.12 eV. Of that relaxation, 0.52 eV is the correction for the cell's size, mostly for the ions' polarisation beyond it. The motion and its forces are only those within the cell. By the forces that set off that motion, the phonons' mean energy is 68 meV, and so the Huang–Rhys factor is 39. That makes the band 0.99 eV wide at half its height in the cold, and 1.07 eV at 300 K. The two states' parabolas cross 0.43 eV up, which is the classical barrier to capture without light. Any error in HSE06's gap passes into these energies. This capture is at the level (0/−1), 2.14 eV above the valence-band top and 4.74 eV below the conduction-band bottom. That isn't among the levels above, since the state at a charge of −1 misses being stable by 0.44 eV where it comes nearest. In that state, one O atom nearby moves 1.4 Å, and then has 1 O at 1.46 Å and 1 Si at 1.75 Å, while one other O atom moves 1.0 Å towards the site.", "At a charge of +1 and −1 at least one starting structure didn't settle, or rearranged the whole cell, and is left out. At a charge of −1 or above, the vacancy's holes can bond the anions around it in many ways. So further starting structures brought those anions together, or moved one towards the empty site. The most promising new structures, if any, were also relaxed in r²SCAN, and count where it finds them clearly lower. A still lower one isn't ruled out. Much of the conduction-band bottom lies on La, whose 4f levels r²SCAN misplaces, so the defect's levels are less sure than usual.", "The levels on the other sites are only for information, and are from r²SCAN's energies in the first supercell, counted from HSE06's valence-band top. On La3 it costs 0.07 eV more in mid-gap, and has (+1/−2) unsettled at 1.13 eV; (−2/−3) at 2.23 eV, though that isn't settled. On La1 it costs 0.59 eV more in mid-gap, and has (+2/+1) at 0.78 eV; (+1/−2) unsettled at 1.23 eV; (−2/−3) at 2.11 eV. On La3 the levels aren't settled, since at a charge of +3 and +1 the whole cell rearranged. Started from the same rearrangement, the perfect supercell gains nothing that matters in PBEsol, so the rearrangement is the defect's own, and reaches too far for this cell. Another site is within 0.1 eV of the cheapest somewhere in the gap, and its deepest level may differ from the reported site's by over 0.25 eV, so the real crystal may have both sites' levels. So a lower state on another site may have been missed.", "The larger supercell raises the level (+2/+1) by 0.20 eV, or 3% of the gap. That move may be false, since the charge +2 wasn't run there and got no change. HSE06 often makes so wide a gap too narrow, by a few tenths of an eV or, in the widest, by over 2 eV, so levels may lie further from one edge or both than is given, and one just inside the true gap may be missed."]}, "run_times": {"this_property": ["Our DFT code, r²SCAN single point (44 atoms, 16 k-points): 25 s on 4 vCPUs (Intel Xeon 6975P-C).", "Our DFT code, HSE06 single point with band energies (44 atoms, 12 k-points, bands at 8 k-points): 15 min on 16 vCPUs (AMD EPYC).", "Our DFT code, r²SCAN single point with band energies (44 atoms, 36 k-points, bands at 4 k-points): 16 s on 16 vCPUs (AMD EPYC).", "Our DFT code, r²SCAN DFPT Γ-point phonons, permittivity and Born charges with their ground state (44 atoms, 16 k-points, further k-points of its own for the field's response): 1.8 min on 16 vCPUs (AMD EPYC).", "pydefect, finite-size charge corrections, 252 runs: 2 to 9 s each on 4 vCPUs, summing to 12 min.", "Its runs, timed or not, include those on the perfect crystal, and the semilocal search for the defect's structures."]}}